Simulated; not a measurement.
{"material": "amorphous Ge₈P₇Se₅₄S₃₁", "nominal_atomic_percent": {"Ge": 8.0, "P": 7.0, "S": 31.0, "Se": 54.0}, "how_its_cells_were_made": "A learned potential (a NEP) cooled 6 melts of about 100 atoms (starting temperature 1200 K) at 0.7 K/ps, under 0.3 GPa, and another, PET-MAD, annealed them. VASP, in r²SCAN+rVV10 without spin, then relaxed each glass's atoms and volume at 0 K. The melts were cooled under a load, which was chosen to bring six trial glasses near their measured densities. So fast a quench leaves more disorder than a real glass has, and the composition may really crystallise or unmix.", "cell": "Number 5 of 6. One cell's values scatter about the glass's.", "atoms_in_the_cell": {"Ge": 8, "P": 6, "S": 31, "Se": 54}, "structure": {"method": "A learned potential's quench, last relaxed in r²SCAN+rVV10 by our DFT code.", "cubic_cell_side_angstrom": 14.41, "positions_angstrom": {"Ge": [[11.37, 11.47, 7.54], [4.84, 11.92, 10.98], [7.18, 4.93, 2.41], [13.53, 13.07, 5.62], [1.61, 3.79, 8.13], [2.42, 13.09, 13.07], [8.35, 1.74, 0.88], [7.81, 12.48, 2.33]], "P": [[4.35, 12.39, 1.32], [4.34, 3.04, 10.05], [3.12, 0.37, 4.94], [11.79, 1.65, 11.8], [6.86, 9.29, 10.89], [4.77, 10.56, 7.97]], "S": [[4.22, 13.8, 11.96], [2.18, 13.25, 3.73], [6.83, 3.41, 0.8], [12.3, 5.0, 11.01], [3.0, 5.99, 11.94], [3.17, 2.88, 1.15], [0.97, 12.54, 11.47], [1.55, 0.32, 14.34], [6.56, 7.21, 11.28], [1.67, 8.42, 4.21], [9.95, 1.88, 7.26], [13.43, 11.1, 4.5], [9.18, 12.06, 13.47], [2.27, 2.59, 9.94], [2.42, 2.29, 4.26], [7.09, 4.2, 4.53], [3.95, 2.96, 3.04], [5.32, 10.1, 12.18], [13.71, 4.33, 12.32], [11.77, 0.88, 9.82], [13.8, 6.89, 2.09], [6.78, 12.32, 9.91], [13.64, 0.41, 4.24], [1.89, 0.49, 6.7], [13.83, 2.4, 11.62], [0.09, 10.1, 7.76], [11.45, 13.35, 6.4], [6.99, 7.07, 13.35], [0.94, 5.78, 8.92], [4.5, 14.27, 0.92], [7.56, 13.26, 13.33]], "Se": [[8.67, 6.72, 6.23], [9.22, 10.55, 7.83], [2.14, 4.81, 0.8], [9.0, 1.25, 5.34], [10.51, 7.62, 13.26], [5.05, 3.29, 11.99], [10.65, 3.65, 11.71], [10.62, 2.46, 1.15], [7.37, 1.45, 9.61], [3.81, 11.81, 3.46], [5.01, 7.06, 4.48], [8.23, 11.86, 4.61], [5.96, 8.8, 8.74], [14.22, 2.81, 6.88], [11.84, 9.03, 0.12], [12.09, 14.05, 2.85], [8.38, 8.64, 13.8], [0.98, 12.89, 7.13], [8.11, 0.98, 13.02], [3.88, 9.96, 6.18], [3.2, 11.21, 9.42], [13.75, 11.54, 12.62], [6.2, 11.05, 1.26], [13.81, 0.01, 14.08], [12.03, 8.18, 2.31], [3.63, 3.95, 6.85], [5.17, 0.23, 5.21], [2.75, 6.57, 4.81], [1.14, 8.24, 2.07], [2.31, 8.02, 11.62], [10.24, 4.64, 0.35], [9.87, 12.12, 1.21], [12.45, 11.8, 9.62], [7.04, 9.84, 4.78], [3.74, 6.07, 14.06], [6.09, 12.42, 7.81], [12.62, 4.55, 7.24], [5.2, 1.31, 8.8], [4.66, 4.88, 8.76], [13.51, 9.47, 11.52], [7.42, 0.39, 2.62], [5.53, 6.65, 2.21], [0.27, 7.96, 12.85], [12.95, 9.86, 6.32], [9.38, 5.85, 2.2], [8.61, 8.11, 4.35], [9.95, 8.73, 9.12], [14.13, 6.32, 7.16], [2.91, 11.19, 0.03], [10.75, 13.36, 10.18], [8.48, 3.09, 8.33], [10.62, 7.24, 7.42], [9.13, 3.28, 4.21], [13.33, 12.8, 1.33]]}}, "density": {"method": "The volume that VASP's r²SCAN+rVV10 gave after the learned potential's quench.", "known_error": "It was about 4% under the measured density in 32 chalcogenide glasses and films.", "g_per_cm3": 3.34}, "thermal_conductivity": {"method": "Calculated by the harmonic theory of Allen and Feldman, in r²SCAN+rVV10 without spin, by our plane-wave PAW DFT code. That relaxed the cell's atoms again at its volume, to 0.003 eV/Å, and found its force constants by perturbation theory, at 300 eV and Γ. They were interpolated to 4×4×4 wavevectors, with the long-ranged forces of the Born charges. A mode's diffusivity sums its couplings to the others by the heat flux, and we gave that sum's delta function a Gaussian's standard deviation of 0.48 meV, which is four spacings of the lower half of the modes. The modes have Bose–Einstein statistics, and the structure is frozen at every temperature. Anharmonicity, the long free paths of sound waves, any electrons' heat and a film's interfaces are left out.", "known_error": "It usually reads low, and it failed its check on changes. For about 35 chalcogenide glasses and films at room temperature, it gave a median of about 0.75 of the measured value, and 0.6 to 1.15 for eight in ten. Most bulk selenides read about 0.7, as did Ge₂Sb₂Te₅, the best-measured film, while one laboratory's films and two Te-rich glasses mostly read high. It followed the changes among bulk Ge–Ga–Se glasses, but among like tellurides it did worse than assuming none. Other temperatures are unchecked, and many such glasses soften or crystallise below 600 K.", "cautions": ["Some of these results are doubtful; see the notes after them."], "at_300_k_w_per_m_k": 0.112, "along_x_y_and_z_at_300_k_w_per_m_k": [0.11, 0.1, 0.126], "by_temperature_w_per_m_k": {"100 K": 0.104, "150 K": 0.108, "200 K": 0.11, "250 K": 0.112, "300 K": 0.112, "400 K": 0.113, "500 K": 0.113, "600 K": 0.113}, "notes_on_the_results": {"cautions": ["In this cell, some interpolated modes away from Γ are imaginary, and are left out."]}}, "dielectric_response": {"method": "Perturbation theory in r²SCAN+rVV10 by our DFT code, on one shifted k-point, with the ions' part from the harmonic modes at Γ. One soft mode can dominate that part in a cell.", "known_error": "These weren't checked against measurements, and defect levels in a quenched cell's gap can inflate them. In 99 chalcogenide cells the electronic constant was a median 6% above that of a method in VASP, and the static one 9%.", "electronic_dielectric_constant": 5.58, "static_dielectric_constant": 6.87, "mean_born_charges_e": {"Ge": 2.28, "P": 1.95, "S": -0.64, "Se": -0.19}}, "run_times": ["r²SCAN+rVV10 relaxation, perturbation theory with a field and Allen–Feldman sums in our DFT code (99 atoms): 831 s on 16 vCPUs (AMD EPYC)."]}